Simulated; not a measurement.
{"formula": "HfTiB4", "space_group": "P6/mmm", "property": "phonon-limited electrical resistivity", "method": {"name": "Harmonic phonons and their coupling to the electrons by linear response in r²SCAN, without spin–orbit coupling, and then the Boltzmann equation, whose result our own script scales to the converged plasma energy", "program": "dft", "known_error": "In our tests it gave 0.35 to 1.6 times the measured resistivities of 37 compounds, and typically 0.85 times."}, "notes": ["Hf and Ti are ordered here on sites with like surroundings, over which a real sample may mix them at random. The resistivity is the ordered model's. Scattering by disorder is left out, and can far outweigh the phonons', so the disordered alloy's may be many times higher.", "The mesh of phonons stands for a supercell 12 Å wide. The electrons' smearing of 0.4 eV, with which the phonons were calculated, can hide a weak charge-density wave. For the sums over the Fermi surface, the phonons and their coupling were interpolated onto a much denser mesh.", "The resistivity that is given without an axis is the inverse of the conductivity's mean over directions, the mean free path is a mean too, and the plasma energy a root mean square.", "The wire is a square one along the best of three directions at right angles, whose walls scatter every electron diffusely. Wires in other directions may differ: in our two tests on cubic metals, they gave up to 7% more in NiAl, and about twice as much in ReO₃.", "The mean free path isn't scaled to the converged plasma energy, and its convergence with the mesh for the Fermi surface wasn't checked. With an eighth of the points on the mesh for the Fermi surface, the resistivity comes out within 1%, and the wire's differs by under 1%. The full mesh's density of states is within 3% of the converged one. The phonons' own mesh wasn't refined.", "In our tests on 20 superconductors, λ in r²SCAN was typically 1.5 times the value inferred from experiment."], "structure": {"cell": {"a": 3.084, "c": 6.704}, "sites": [["Hf", "1a", 0, 0, 0], ["Ti", "1b", 0, 0, 0.5], ["B", "4h", "1/3", "2/3", 0.2625]], "relaxed_in": "r²SCAN", "starting_structure": "a calculated one from the Materials Project"}, "values": {"resistivity_300K_microohm_cm": 5.9, "resistivity_by_axis_300K_microohm_cm": {"a": 5.3, "c": 7.7}, "resistivity_rise_300K_percent_per_K": 0.53, "resistivity_77K_microohm_cm": 0.31, "resistivity_of_8nm_wire_along_best_of_three_axes_300K_microohm_cm": 26, "current_weighted_mean_free_path_300K_nm": 40, "drude_lifetime_300K_fs": 48, "electronic_thermal_conductivity_by_wiedemann_franz_300K_W_per_m_K": 120, "plasma_energy_eV": 4.2, "plasma_energy_by_axis_eV": {"a": 4.3, "c": 3.8}, "root_mean_square_fermi_speed_1e6_m_per_s": 0.74, "states_of_both_spins_at_fermi_level_per_eV_per_atom": 0.11, "electron_phonon_coupling_lambda": 0.12, "transport_electron_phonon_coupling": 0.13, "phonon_energy_below_which_half_of_the_transport_coupling_lies_meV": 40, "phonon_energy_below_which_half_of_the_resistivity_at_77K_lies_meV": 21}, "ground_state": {"method": "r²SCAN", "program": "dft", "energy_above_hull_meV_per_atom": 12, "magnetic_order": "none"}, "notes_on_the_results": {"notes": ["In μΩ cm, the resistivity is 1207 times the transport coupling, λ_tr, over the square of the plasma energy in eV, times 0.70 for how fully 300 K excites the phonons, and times 0.96 for the rest: the current favours the states that scatter least, and the bands change within kT of the Fermi level. The rise with temperature and the value at 77 K are by Ziman's formula, which at 77 K lay 10 to 80% above the full Boltzmann equation in our tests."]}, "run_times": {"this_property": ["r²SCAN single point, 2 runs (6 atoms): 3 s (256 k-points) and 7 s (2,048 k-points) on 4 vCPUs.", "r²SCAN relaxation (6 atoms, 864 k-points, 4 steps): 8 s on 4 vCPUs (Intel Xeon Platinum 8375C).", "r²SCAN DFPT electron–phonon coupling with its ground state, Boltzmann resistivity and Eliashberg equations (6 atoms, 864 k-points, 32-point q-mesh, 10,976-point fine k- and q-mesh): 7.2 min on 16 vCPUs (Intel Xeon).", "Together these used 1.9 vCPU-hours."]}}